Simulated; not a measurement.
{"material": "amorphous SiO₂/largely crystalline HfO₂ with an oxide layer of 75% Ca and 25% In", "family": "dipole layers between amorphous silica and largely crystalline hafnia", "design": {"dopant": "In", "codopant": "Ca", "share": 75}, "added_cations_1e14_per_cm2": {"Ca": 5.44, "In": 1.81}, "method": "Learned potentials made this structure. NEP89 quenched the two films, and PET-MAD relaxed them, and then, with every mass set to 25 u, melted the middle of the stack at 5000 K, held it at 3200 K for 4.5 ps, cooled it to 1400 K in 9 ps and then to 100 K, and relaxed it. r²SCAN at 500 eV (PAW, Γ point, dipole correction) then relaxed it for up to 12 steps, towards 0.12 eV/Å. Atoms tagged 0 stayed where the potentials put them, and those tagged 2 moved as one body. The undoped stacks' and crystalline oxides' values were calculated beforehand in the DFT code, with the same PAW files. A threshold shift is the vacuum step of a blank, which is the same stack with a layer of HfO₂, less this stack's.", "check_against_measurements": "This method missed its check: for six elements, differences between mean shifts were 0.32 V off, where 0.25 was allowed and predicting no change gives 0.44. That supports a large change's direction, and not its size. The other quantities are unchecked. No measured shift was compared for Ca. No measured shift was compared for In.", "limits": "There is no silicon channel, gate metal or fixed charge, and the layer was put at the interface by hand. The potentials have no explicit long-range electrostatics. PET-MAD's energies favour large dipoles more than r²SCAN's do, so it probably exaggerates differences between layers. The slab's free faces can set its gap. The melt's height is fixed by an assumed volume for each oxide, which the added thickness mostly repeats.", "note": "This is one small glass. Its step scatters from glass to glass by 0.6 to 1.2 V, depending on the layer, so only the mean of many is a prediction. A state's shares are as the DFT code divides it among the atoms, and another division would give other shares.", "zero_of_the_shifts": "The blank only adds HfO₂ to HfO₂, which should shift nothing, yet its vacuum step lies 0.26 ± 0.05 V from that of the stack with no layer, for an unknown cause. So the zero of these shifts is unsure by about that much, and those from the blank were mostly more negative than the measured ones.", "threshold_shift_of_all_cells_V": {"mean": -0.703, "standard_error": 0.071, "cells": 127, "mean_from_the_stack_with_no_layer": -0.442}, "r2SCAN": {"vacuum_step_hafnia_less_silica_eV": -1.604, "slab_gap_eV": 4.161, "highest_filled_state_shares": {"O": 0.94, "Si": 0.03, "Hf": 0.0, "Ca": 0.02, "In": 0.0}, "lowest_empty_state_shares": {"O": 0.43, "Si": 0.01, "Hf": 0.49, "Ca": 0.05, "In": 0.03}, "threshold_shift_V": -0.253, "largest_force_left_eV_per_angstrom": 0.07, "dopants": {"Ca": {"effective_coordination_number": 4.59, "oxygen_bond_angstrom": 2.322, "share_of_its_oxygens_on_Si": 0.38, "share_of_its_oxygens_on_Hf": 0.67}, "In": {"effective_coordination_number": 5.17, "oxygen_bond_angstrom": 2.127, "share_of_its_oxygens_on_Si": 0.33, "share_of_its_oxygens_on_Hf": 0.56}}, "Si_O_Si_bridges": 43, "oxygens_on_one_Si": 10, "O_O_bonds": 0}, "structure_from_the_learned_potentials": {"cell_angstrom": [10.5, 10.5, 29.0], "elements": "O O Si O Si O O O O O Si Si O O O O O O O Si O O Si O O O O O Si O O O O Si O Si O Si O O Si O O O Si O O O Si O Si Si Si Si Si O O O O O O O O O Si Si Si Si O Si O Si Hf O O O Hf Hf O O O O O O Hf Hf O O O O O O O O O O O O O O O Hf Hf O O Hf Hf O O Hf Hf O O O Hf O O Hf Hf Hf O Hf O O O O O Hf O O Hf Hf O Hf O O O O Hf Hf O O Hf Hf O O Ca O O Ca O O O O Ca Ca In In O Ca Ca", "tags": "00010011011110000011101100110101000001010110010010111111110011111000000011221221212122212111122122222211211112222122112211212112221121111212111211111111111111111", "positions_angstrom": [[3.497, 2.172, 6.355], [4.709, 10.22, 8.682], [0.591, 2.062, 8.717], [7.394, 2.563, 9.228], [2.102, 1.363, 6.365], [1.678, 7.81, 5.258], [0.819, 2.111, 10.31], [2.795, 3.633, 10.996], [9.574, 1.588, 8.374], [8.411, 0.682, 10.709], [6.768, 3.919, 9.782], [8.331, 5.798, 11.619], [5.436, 3.848, 10.709], [1.025, 2.388, 5.7], [9.637, 4.157, 6.448], [4.038, 8.484, 5.91], [7.383, 0.137, 8.324], [5.687, 0.768, 6.515], [5.161, 8.157, 10.526], [4.105, 4.529, 11.331], [9.489, 6.504, 10.686], [10.448, 8.305, 8.99], [4.631, 1.01, 9.677], [7.917, 4.51, 10.745], [1.365, 6.654, 7.638], [8.922, 6.267, 8.069], [7.763, 8.078, 9.652], [2.404, 7.934, 9.898], [2.509, 8.99, 6.016], [6.99, 9.381, 11.895], [2.26, 10.498, 5.49], [3.226, 1.08, 10.458], [4.19, 7.248, 8.286], [8.236, 1.189, 9.192], [9.948, 6.637, 5.723], [6.011, 10.142, 7.657], [7.526, 5.428, 6.028], [3.925, 7.342, 9.863], [5.747, 3.474, 6.43], [3.735, 3.624, 15.287], [4.978, 2.168, 6.97], [7.044, 6.808, 11.838], [7.189, 1.274, 13.036], [4.911, 2.234, 8.613], [9.001, 5.64, 6.577], [1.222, 7.7, 15.511], [5.216, 6.1, 6.39], [1.629, 1.094, 7.914], [4.242, 5.006, 14.514], [0.963, 3.523, 8.077], [1.589, 6.226, 14.772], [9.174, 7.307, 9.298], [3.71, 2.265, 16.17], [2.219, 2.118, 11.176], [6.729, 8.132, 10.926], [3.877, 5.929, 10.596], [1.223, 5.978, 13.269], [1.804, 1.941, 12.684], [6.573, 4.87, 8.483], [2.074, 9.091, 7.568], [5.221, 1.814, 16.542], [5.776, 0.925, 10.789], [0.276, 10.303, 15.035], [3.126, 2.38, 17.736], [7.07, 0.507, 11.682], [6.244, 4.941, 6.876], [4.938, 7.596, 6.918], [1.471, 7.997, 8.563], [6.199, 8.6, 7.19], [1.042, 6.544, 6.039], [1.518, 5.007, 5.755], [0.704, 3.779, 6.475], [9.968, 8.826, 19.559], [4.597, 2.616, 19.84], [6.451, 6.45, 21.927], [9.951, 3.927, 21.738], [6.311, 3.823, 19.709], [8.2, 5.335, 22.22], [8.196, 9.214, 23.673], [8.269, 7.643, 19.791], [6.45, 3.926, 21.736], [8.184, 4.808, 19.971], [2.95, 6.45, 21.929], [9.998, 10.104, 17.797], [4.7, 5.336, 22.219], [1.199, 0.087, 22.205], [8.203, 6.775, 23.74], [6.282, 4.901, 18.036], [9.949, 1.207, 21.919], [3.02, 1.024, 15.384], [9.635, 1.984, 18.974], [6.785, 2.147, 18.794], [3.225, 5.11, 18.026], [4.698, 9.215, 23.677], [4.7, 6.774, 23.742], [1.231, 7.857, 19.542], [6.447, 9.178, 21.724], [4.698, 3.961, 23.688], [9.95, 6.452, 21.918], [4.698, 1.519, 23.734], [9.95, 9.181, 21.722], [6.451, 7.925, 23.31], [4.73, 6.443, 18.38], [4.694, 10.324, 20.064], [2.95, 9.176, 21.723], [8.204, 6.129, 18.139], [8.212, 0.903, 18.088], [1.12, 10.34, 20.021], [6.429, 10.211, 18.049], [1.199, 5.335, 22.218], [9.95, 7.923, 23.304], [1.201, 3.961, 23.69], [1.199, 1.519, 23.736], [1.265, 5.048, 20.088], [2.95, 7.924, 23.31], [2.949, 1.202, 21.918], [6.519, 7.415, 17.961], [4.884, 1.115, 18.515], [9.95, 2.668, 23.317], [6.45, 2.668, 23.316], [1.422, 2.582, 19.675], [1.178, 1.172, 18.306], [8.198, 3.961, 23.692], [9.931, 4.8, 18.076], [2.948, 3.926, 21.734], [4.73, 7.81, 19.865], [3.326, 7.801, 17.749], [4.698, 0.086, 22.204], [1.195, 6.774, 23.74], [6.449, 1.202, 21.921], [10.052, 8.782, 16.065], [2.987, 3.87, 19.536], [8.199, 1.519, 23.738], [2.935, 8.944, 19.54], [2.898, 10.392, 18.047], [4.715, 5.159, 20.109], [9.703, 7.522, 17.714], [1.198, 9.214, 23.676], [10.17, 3.756, 19.707], [8.2, 0.089, 22.204], [8.422, 8.665, 15.132], [8.235, 10.232, 19.983], [6.565, 8.829, 19.57], [2.95, 2.668, 23.314], [5.728, 5.341, 14.969], [4.208, 4.7, 12.921], [1.281, 6.274, 17.857], [10.031, 2.815, 14.224], [0.981, 5.153, 15.813], [8.653, 0.82, 14.498], [8.258, 1.966, 16.406], [0.684, 2.206, 16.69], [3.259, 6.242, 14.932], [8.84, 5.393, 13.051], [7.558, 6.617, 14.496], [6.636, 3.611, 16.131], [9.881, 3.816, 16.088], [1.173, 1.607, 14.63], [8.276, 5.294, 16.224], [0.244, 4.198, 12.571], [2.969, 9.187, 16.019]]}, "structure_after_r2SCAN": {"cell_angstrom": [10.5, 10.5, 29.0], "elements": "O O Si O Si O O O O O Si Si O O O O O O O Si O O Si O O O O O Si O O O O Si O Si O Si O O Si O O O Si O O O Si O Si Si Si Si Si O O O O O O O O O Si Si Si Si O Si O Si Hf O O O Hf Hf O O O O O O Hf Hf O O O O O O O O O O O O O O O Hf Hf O O Hf Hf O O Hf Hf O O O Hf O O Hf Hf Hf O Hf O O O O O Hf O O Hf Hf O Hf O O O O Hf Hf O O Hf Hf O O Ca O O Ca O O O O Ca Ca In In O Ca Ca", "tags": "00010011011110000011101100110101000001010110010010111111110011111000000011221221212122212111122122222211211112222122112211212112221121111212111211111111111111111", "positions_angstrom": [[3.497, 2.172, 6.355], [4.709, 10.22, 8.682], [0.591, 2.062, 8.717], [7.399, 2.557, 9.214], [2.102, 1.363, 6.365], [1.678, 7.81, 5.258], [0.862, 2.11, 10.311], [2.834, 3.631, 11.005], [9.574, 1.588, 8.374], [8.428, 0.676, 10.704], [6.8, 3.919, 9.769], [8.437, 5.757, 11.596], [5.466, 3.818, 10.67], [1.025, 2.388, 5.7], [9.637, 4.157, 6.448], [4.038, 8.484, 5.91], [7.383, 0.137, 8.324], [5.687, 0.768, 6.515], [5.202, 8.109, 10.543], [4.165, 4.502, 11.332], [9.558, 6.483, 10.651], [10.448, 8.305, 8.99], [4.681, 1.006, 9.683], [7.952, 4.496, 10.729], [1.365, 6.654, 7.638], [8.922, 6.267, 8.069], [7.784, 8.062, 9.663], [2.418, 7.912, 9.895], [2.509, 8.99, 6.016], [7.019, 9.352, 11.905], [2.26, 10.498, 5.49], [3.268, 1.059, 10.436], [4.19, 7.248, 8.286], [8.236, 1.189, 9.192], [9.948, 6.637, 5.723], [6.011, 10.142, 7.657], [7.526, 5.428, 6.028], [3.943, 7.323, 9.871], [5.747, 3.474, 6.43], [4.137, 3.416, 15.28], [4.978, 2.168, 6.97], [7.162, 6.778, 11.863], [7.32, 1.182, 13.092], [4.911, 2.234, 8.613], [9.001, 5.64, 6.577], [1.691, 7.586, 15.502], [5.216, 6.1, 6.39], [1.629, 1.094, 7.914], [4.604, 4.805, 14.503], [0.963, 3.523, 8.077], [1.996, 6.106, 14.756], [9.19, 7.301, 9.291], [4.156, 2.041, 16.144], [2.28, 2.102, 11.148], [6.773, 8.088, 10.95], [3.914, 5.92, 10.637], [1.556, 5.91, 13.265], [1.955, 1.883, 12.669], [6.573, 4.87, 8.483], [2.074, 9.091, 7.568], [5.68, 1.592, 16.488], [5.81, 0.915, 10.823], [0.566, 10.173, 14.943], [3.621, 2.156, 17.726], [7.117, 0.479, 11.708], [6.244, 4.941, 6.876], [4.938, 7.596, 6.918], [1.471, 7.997, 8.563], [6.199, 8.6, 7.19], [1.042, 6.544, 6.039], [1.518, 5.007, 5.755], [0.704, 3.779, 6.475], [10.507, 8.606, 19.536], [5.134, 2.388, 19.803], [7.01, 6.198, 21.914], [10.51, 3.675, 21.724], [6.853, 3.589, 19.693], [8.76, 5.083, 22.206], [8.756, 8.962, 23.66], [8.806, 7.415, 19.789], [7.01, 3.674, 21.722], [8.726, 4.586, 19.968], [3.509, 6.197, 21.916], [10.546, 9.909, 17.774], [5.259, 5.084, 22.206], [1.758, -0.165, 22.192], [8.763, 6.523, 23.726], [6.81, 4.67, 18.025], [10.509, 0.954, 21.906], [3.419, 0.824, 15.36], [10.159, 1.776, 18.959], [7.313, 1.906, 18.791], [3.764, 4.887, 18.02], [5.257, 8.963, 23.664], [5.26, 6.522, 23.729], [1.773, 7.637, 19.525], [7.007, 8.926, 21.711], [5.258, 3.709, 23.675], [10.51, 6.2, 21.904], [5.257, 1.267, 23.721], [10.51, 8.929, 21.709], [7.01, 7.672, 23.297], [5.267, 6.216, 18.386], [5.254, 10.092, 20.036], [3.509, 8.924, 21.71], [8.735, 5.925, 18.151], [8.746, 0.688, 18.063], [1.671, 10.116, 19.999], [6.97, 9.986, 18.024], [1.758, 5.083, 22.205], [10.51, 7.671, 23.291], [1.76, 3.709, 23.677], [1.759, 1.266, 23.723], [1.81, 4.819, 20.068], [3.509, 7.672, 23.297], [3.508, 0.95, 21.905], [7.047, 7.199, 17.953], [5.423, 0.888, 18.485], [10.509, 2.416, 23.304], [7.009, 2.416, 23.303], [1.948, 2.359, 19.661], [1.696, 0.961, 18.288], [8.758, 3.709, 23.679], [10.446, 4.596, 18.067], [3.508, 3.673, 21.721], [5.267, 7.576, 19.868], [3.877, 7.587, 17.736], [5.258, -0.166, 22.19], [1.754, 6.522, 23.726], [7.009, 0.95, 21.908], [10.493, 8.638, 16.029], [3.521, 3.637, 19.523], [8.759, 1.267, 23.725], [3.477, 8.722, 19.519], [3.44, 10.17, 18.026], [5.265, 4.923, 20.099], [10.221, 7.336, 17.7], [1.758, 8.962, 23.663], [10.706, 3.539, 19.698], [8.759, -0.163, 22.191], [8.815, 8.497, 15.183], [8.784, 10.0, 19.962], [7.1, 8.611, 19.557], [3.509, 2.416, 23.3], [6.112, 5.118, 14.904], [4.398, 4.556, 12.917], [1.818, 6.072, 17.836], [10.358, 2.682, 14.251], [1.393, 5.015, 15.78], [8.97, 0.654, 14.4], [8.714, 1.747, 16.392], [1.174, 2.034, 16.686], [3.66, 6.067, 14.939], [9.036, 5.325, 12.99], [7.915, 6.477, 14.578], [7.092, 3.414, 16.066], [10.332, 3.631, 16.116], [1.54, 1.447, 14.633], [8.731, 5.12, 16.219], [0.47, 4.151, 12.64], [3.528, 8.975, 16.002]]}, "run_times": ["melt and quench of 2 cells with the learned potential PET-MAD, 64 runs (161 atoms): 2,178 to 7,550 s each on 4 vCPUs (AMD EPYC, Intel Xeon).", "r²SCAN relaxation, 127 runs (161 atoms): 115 to 838 s each on 16 vCPUs (AMD EPYC, Intel Xeon).", "HSE06 single point, 4 runs (161 atoms): 594 to 730 s each on 16 vCPUs (AMD EPYC)."]}